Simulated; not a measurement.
{"formula": "La4O4Te3", "space_group": "Amm2", "property": "relaxed structure and formation energy", "method": {"name": "r²SCAN", "program": "dft", "known_error": "On oxides and halides in our tests, it missed measured formation enthalpies by 0.07 eV per atom and volumes by 1% on average. Its competing phases and elements may have used any of our builds. Put on one zero, their energies agreed within 0.13 meV per atom in nine of ten, but about one magnetic run in fifty ended in another state."}, "notes": ["A learned potential took the relaxation's first steps, and DFT finished it. No distortion of lower symmetry was looked for, except any that an order of spins or orbitals brings, so the crystal may be unstable against one.", "The values with spin–orbit coupling rest on a further run, with no atom moved. All the others leave it out.", "The hull is built from a list of measured and predicted phases of these elements, in the same method. Most of those were relaxed by a learned potential and then loosely by DFT, which in a few left the potential's cell as it was.", "A label such as La1 counts that element's sites, in the structure's order.", "The formation energy is relative to double hcp La, O₂ molecules and trigonal Te.", "Our list of phases has no other structure of this formula, so none was compared.", "The gap in r²SCAN is typically 20 to 30% too narrow, by our tests."], "structure": {"cell": {"a": 8.969, "b": 4.198, "c": 13.745}, "sites": [["La", "2a", 0, 0, 0], ["La", "2b", 0.5, 0, 0.0188], ["La", "4c", 0.2382, 0, 0.6682], ["O", "2a", 0, 0, 0.5766], ["O", "2b", 0.5, 0, 0.607], ["O", "4c", 0.2442, 0, 0.083], ["Te", "2a", 0, 0, 0.2975], ["Te", "4c", 0.3407, 0, 0.3543]], "relaxed_in": "r²SCAN", "before_relaxation": {"source": "a calculated one from the Alexandria database", "space_group": "Amm2", "cell": {"a": 9.004, "b": 4.198, "c": 13.77}, "sites": [["La", "2a", 0, 0, 0], ["La", "2b", 0.5, 0, 0.0153], ["La", "4c", 0.2394, 0, 0.6667], ["O", "2a", 0, 0, 0.5778], ["O", "2b", 0.5, 0, 0.6037], ["O", "4c", 0.2445, 0, 0.0818], ["Te", "2a", 0, 0, 0.3025], ["Te", "4c", 0.3381, 0, 0.3507]]}}, "values": {"formation_energy_eV_per_atom": -2.949, "energy_above_hull_meV_per_atom": 53, "cohesive_energy_eV_per_atom": 6.03, "band_gap_eV": 1.21, "gap_is_direct": false, "least_direct_gap_eV": 1.26, "density_g_per_cm3": 6.43, "volume_Å3_per_atom": 23.52, "magnetic_order": "none", "formation_energy_with_spin_orbit_eV_per_atom": -2.946, "band_gap_with_spin_orbit_eV": 1.22, "least_direct_gap_with_spin_orbit_eV": 1.22, "dimensions_of_bonding": 3, "is_polar": true, "nearest_neighbours_Å": {"La–O": 2.35, "Te–Te": 2.86}, "neighbours": {"La1": "4 O (2 at 2.35 and 2 at 2.47 Å) and 2 Te at 3.49 Å [1 more Te at 4.09 Å]", "La2 and La3": "4 O at 2.40 to 2.49 Å and 4 Te at 3.40 to 3.48 Å", "O1 and O3": "4 La at 2.35 to 2.48 Å", "O2": "4 La (2 at 2.42 and 2 at 2.49 Å)", "Te1": "2 Te at 3.15 Å (151° apart) and 6 La (4 at 3.48 and 2 at 3.49 Å)", "Te2": "2 Te at 2.86 and 3.15 Å and 4 La (2 at 3.40 and 2 at 3.43 Å)"}, "shortest_distances_of_other_pairs_Å": {"La–La": 3.76}, "lowest_mixture_of_other_formulas": [{"formula": "La2O2Te", "space_group": "I4/mmm", "share_of_atoms": 0.909, "formation_energy_eV_per_atom": -3.302, "structure_is_from": "the Materials Project"}, {"formula": "Te", "share_of_atoms": 0.091}], "energy_above_that_mixture_meV_per_atom": 53}, "notes_on_the_results": {"notes": ["Through its 4 O and 2 Te, La1 shares edges with 8 La, and corners with 6 La (La–O/Te–La 131 to 140°). Through its 4 O and 4 Te, La2 shares faces with 2 La, edges with 6 La, and corners with 6 La. Through its 4 O and 4 Te, La3 shares faces with 3 La, edges with 6 La, and corners with 7 La.", "The relaxed crystal is itself among the listed phases, one built by analogy with a form of La₄O₄Se₃.", "No moments survive from a start with parallel spins.", "The band gap is indirect, from a point near k = (0.5, 0.4, 1) to the zone-boundary point k = (0.5, 0, 0). The least direct gap lies at the zone-boundary point k = (0.5, 0, 0). Here k is in the reciprocal axes of the conventional cell."]}, "run_times": {"relaxation_and_ground_state": ["The learned potential PET-MAD, first guess at the structure, which DFT may not use (11 atoms): 20 s on 4 vCPUs (AMD EPYC).", "r²SCAN single point, 3 runs (11 atoms): from 12 s (45 k-points) to 28 s (144 k-points) on 4 vCPUs (AMD EPYC), summing to 63 s.", "r²SCAN relaxation (11 atoms, 40 k-points, 7 steps): 34 s on 4 vCPUs (AMD EPYC).", "r²SCAN single point with band energies, 2 runs (11 atoms, 40 k-points): 20 s (bands at 16 k-points) and 32 s (bands at 64 k-points) on 4 vCPUs (AMD EPYC).", "r²SCAN+SOC single point with band energies (11 atoms, 45 k-points, bands at 12 k-points): 19 s on 16 vCPUs (AMD EPYC).", "Together these used 16 vCPU-minutes."]}}